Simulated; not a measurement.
{"molecule": "WHF3", "what": "The cross section and rate for the ionisation of trifluorohydridotungsten by electrons, with its polarisability, in the gas", "formula": "HF3W", "about": "Each species is calculated as one molecule in vacuum, in its lowest form found. Molecules are chosen to fill series, and some have never been made.", "series": ["The ions of MHF3, in the gas", "The ions of WF3X, in the gas", "The ions of WHₙF3, in the gas", "The ions of WH₄₋ₙFₙ, in the gas", "The ions of WHFₙ, in the gas"], "method": {"structure": "The lowest form found of the neutral, a triplet, from starts that the learned potential OrbMol-v2 proposed. It was relaxed in ωB97X-D3(BJ), in PySCF.", "cross_section": "The binary-encounter-Bethe (BEB) model of Kim and Rudd (Phys. Rev. A 50, 3954), a formula with no fitted constant, on the binding and kinetic energies of Hartree–Fock orbitals from PySCF 2.15.1. Those are in def2-TZVP. The level with the largest share (100%) of the orbital that ωB97X-D3(BJ)'s ion lacks is moved to ωB97M-V's vertical ionisation energy, as is any that lies above that, and the others keep Hartree–Fock's energies, which are often too deep. The rates depend strongly on those levels, so they're rougher than the peak. It's the total over all the ions that a collision gives, but leaves out excitation followed by autoionisation. Orbitals of like energies are listed together. Atoms beyond Ne have that basis uncontracted, and SBKJC core potentials, after Huo and Kim (Chem. Phys. Lett. 319, 576). Ionisation from those cores is left out.", "on_G₀W₀'s_levels": "The same sum, on ωB97X-D3(BJ)'s orbitals in that basis, with their binding energies from PySCF's G₀W₀ (density-fitted, by analytic continuation), and with no level moved. Each estimates a band of the photoelectron spectrum, without spin–orbit coupling, though beyond about 20 eV a real band often breaks up into satellites. Levels that DFT puts deeper than 40 eV only keep DFT's energies, and are marked so. A level's make-up is Löwdin's, in the free atoms' orbitals. Each spin has levels of its own, which only roughly stand for the ion's multiplets.", "dipole_and_polarisability": "ωB97M-V without its VV10 term, in PySCF, with all electrons in x2c-TZVPPall and diffuse functions. The polarisability is the electronic part alone, from the dipole in small static fields."}, "checks_against_measurements": ["On 1 measured peak cross section of a transition metal's compound, BEB on Hartree–Fock's levels is off by 0.30 Å² (2.0%), but that is too few to judge. BEB on G₀W₀'s levels is off by 9.7%.", "The rates, and the cross sections away from the peak, aren't checked.", "On 23 measured first photoelectron bands of transition metals' compounds (mostly closed shells), G₀W₀ is off by a mean of 0.25 eV (2.6%) and at most 0.7 eV, which passes the limit of 5% that was set beforehand. Their deeper levels aren't checked.", "On 16 measured polarisabilities (of hydrides, halides, three metallocenes and OsO4), ωB97M-V is off by a mean of 0.31 Å³ (3.6%), which passes the limit of 6% that was set beforehand, as do its trends. It had no case like this one, so this counts as unchecked."], "vertical_ionisation_energy_eV": {"ωB97M-V": 9.1, "PBE0-D3(BJ)": 9.08, "r²SCAN-D4": 8.89, "B2GP-PLYP-D3(BJ)": 9.0, "CCSD(T)": 9.04}, "Hartree–Fock_orbitals_[binding_eV,kinetic_eV,electrons]": [[11.4, 62.9, 2, "moved to the ionisation energy"], [13.7, 21.1, 1], [13.9, 23.7, 1], [17.7, 82.6, 7], [17.9, 79.5, 2], [18.5, 83.1, 1], [19.2, 77.7, 8], [42.4, 106.5, 5], [43.0, 105.1, 1], [53.6, 50.5, 1], [55.3, 50.7, 2], [58.2, 49.7, 3], [95.3, 37.0, 1], [97.7, 36.4, 1], [715.6, 1013.4, 6]], "BEB_cross_section_Å²": {"10 eV": 0.0922, "12 eV": 0.308, "15 eV": 0.682, "20 eV": 1.64, "30 eV": 3.97, "50 eV": 6.22, "70 eV": 7.12, "100 eV": 7.48, "200 eV": 6.7, "500 eV": 4.36, "1000 eV": 2.76}, "its_peak": {"eV": 104, "Å²": 7.49}, "BEB_rate_coefficient_for_Maxwellian_electrons_m³_per_s": {"kT = 2 eV": {"value": 1.5e-16, "with_the_methods'_highest_and_lowest_ionisation_energies": [1.5e-16, 1.7e-16]}, "kT = 3 eV": {"value": 1.1e-15, "with_the_methods'_highest_and_lowest_ionisation_energies": [1.1e-15, 1.2e-15]}, "kT = 5 eV": {"value": 6.9e-15, "with_the_methods'_highest_and_lowest_ionisation_energies": [6.9e-15, 7.2e-15]}, "kT = 10 eV": {"value": 4e-14, "with_the_methods'_highest_and_lowest_ionisation_energies": [4e-14, 4.1e-14]}}, "on_G₀W₀'s_levels": {"G₀W₀_levels_[binding_eV,kinetic_eV,electrons,make-up]": [[9.0, 62.4, 2, "78% W 5d"], [12.7, 22.4, 1, "56% H 1s, 28% W 5d"], [13.2, 23.7, 1, "52% H 1s, 31% W 5d"], [15.5, 84.2, 7, "98% F 2p"], [15.8, 80.2, 3, "92% F 2p"], [16.4, 75.2, 2, "81% F 2p"], [17.0, 78.8, 6, "82% F 2p"], [36.6, 108.1, 5, "91% F 2s"], [37.2, 106.1, 1, "88% F 2s"], [49.1, 50.3, 1, "98% W 5p", "DFT's"], [50.6, 50.0, 3, "97% W 5p", "DFT's"], [51.6, 49.8, 2, "96% W 5p", "DFT's"], [86.4, 37.2, 2, "98% W 5s", "DFT's"], [674.1, 1012.9, 6, "100% F 1s", "DFT's"]], "BEB_cross_section_Å²": {"10 eV": 0.111, "12 eV": 0.335, "15 eV": 0.807, "20 eV": 2.4, "30 eV": 5.08, "50 eV": 7.56, "70 eV": 8.52, "100 eV": 8.83, "200 eV": 7.78, "500 eV": 5.0, "1000 eV": 3.15}, "its_peak": {"eV": 98, "Å²": 8.83}, "BEB_rate_coefficient_for_Maxwellian_electrons_m³_per_s": {"kT = 2 eV": 1.8e-16, "kT = 3 eV": 1.4e-15, "kT = 5 eV": 9e-15, "kT = 10 eV": 5.1e-14}, "agreement": "Its first level, at 8.97 eV, is 3% below ωB97M-V's vertical ionisation energy without its spin–orbit shift. Its peak is 18% above that on Hartree–Fock's levels, and its rate at kT = 3 eV is 28% above theirs."}, "in_ωB97M-V": {"dipole_moment_D": 0.73, "mean_polarisability_Å³": 5.91}, "atoms_in_ωB97X-D3(BJ)_Å": "W 0.000 0.000 0.000; H -0.229 -1.177 -1.163; F -1.776 0.541 0.204; F 0.744 -1.075 1.334; F 1.144 1.119 -0.964", "run_times": ["ωB97X-D3(BJ) relaxations of a neutral species, with its vibrations, and its single points in four functionals and with spin–orbit coupling, and its ions at that structure, its Hartree–Fock orbitals and its dipole in small fields, in PySCF (5 atoms): 957 s on 4 vCPUs (Intel Xeon).", "ωB97X-D3(BJ) single points of a neutral and its cation, with the neutral's Hartree–Fock orbitals and G0W0 levels, in PySCF (5 atoms): 34 s on 4 vCPUs (Intel Xeon)."]}